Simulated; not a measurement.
{"formula": "Er3Cu4Si4", "space_group": "Immm", "property": "Raman spectrum", "method": {"name": "harmonic modes at Γ, from force constants by perturbation theory in r²SCAN", "program": "Our DFT code, with our own scripts for the modes and their symmetries", "known_error": "In our tests on 8 metals, half of 23 measured Raman lines were met within 2.1%, but three were 13 to 15% off."}, "notes": ["Only a few kinds of bond are examined in naming a mode's motion, so it may also stretch others.", "The lines' areas aren't calculated.", "The k-points can move a metal's low modes far: in our tests a denser mesh raised one by half in one metal, and made a large imaginary one real in another.", "Our tests of these vibrations against measurement had no crystal with a partly filled 4f shell in the core.", "The remaining notes are on the crystal's structure and ground state.", "Er is calculated as trivalent, with its 4f electrons held in the core, so their moment and levels are left out. Its PAW file is pslibrary's, regenerated with an added f projector that was set by agreement with VASP."], "caution": "Some of these results are doubtful; see the notes after them.", "structure": {"cell": {"a": 4.085, "b": 6.479, "c": 13.521}, "sites": [["Er", "2a", 0, 0, 0], ["Er", "4j", 0.5, 0, 0.3703], ["Cu", "8l", 0, 0.3091, 0.3307], ["Si", "4h", 0, 0.1853, 0.5], ["Si", "4i", 0, 0, 0.2161]], "relaxed_in": "r²SCAN", "starting_structure": "a calculated one from the Materials Project"}, "values": {"lines_allowed_by_symmetry": 15, "strongest_line_cm-1": null, "strongest_line_percent_of_area": null, "strongest_line_efficiency_1e-9_per_cm_per_sr": null, "total_efficiency_1e-9_per_cm_per_sr": null, "lines": [{"frequency_cm-1": 43, "symmetry": "B3g", "kinetic_energy_and_motion": "Cu 55%, Er 36%"}, {"frequency_cm-1": 110, "symmetry": "B2g", "kinetic_energy_and_motion": "Cu 80%, Er 15%"}, {"frequency_cm-1": 116, "symmetry": "Ag", "kinetic_energy_and_motion": "Cu 52%, Er 47%"}, {"frequency_cm-1": 116, "symmetry": "B3g", "kinetic_energy_and_motion": "Er 58%, Cu 37%"}, {"frequency_cm-1": 129, "symmetry": "B1g", "kinetic_energy_and_motion": "Cu 100%"}, {"frequency_cm-1": 132, "symmetry": "B2g", "kinetic_energy_and_motion": "Er 84%"}, {"frequency_cm-1": 147, "symmetry": "B3g", "kinetic_energy_and_motion": "Cu 91%"}, {"frequency_cm-1": 148, "symmetry": "Ag", "kinetic_energy_and_motion": "Er 48%, Cu 48%"}, {"frequency_cm-1": 215, "symmetry": "Ag", "kinetic_energy_and_motion": "Cu 92%"}, {"frequency_cm-1": 263, "symmetry": "B3g", "kinetic_energy_and_motion": "Si 89%; stretches Cu–Si"}, {"frequency_cm-1": 271, "symmetry": "B1g", "kinetic_energy_and_motion": "Si 100%"}, {"frequency_cm-1": 304, "symmetry": "Ag", "kinetic_energy_and_motion": "Si 91%; stretches Cu–Si"}, {"frequency_cm-1": 331, "symmetry": "B3g", "kinetic_energy_and_motion": "Si 94%; stretches Cu–Si"}, {"frequency_cm-1": 341, "symmetry": "B2g", "kinetic_energy_and_motion": "Si 90%; stretches Cu–Si"}, {"frequency_cm-1": 407, "symmetry": "Ag", "kinetic_energy_and_motion": "Si 99%; stretches Si–Si"}], "optical_modes_by_where_symmetry_allows_them": {"Raman": "5Ag + 2B1g + 3B2g + 5B3g", "infrared": "5B1u + 5B2u + 4B3u", "neither Raman nor infrared": "Au"}}, "ground_state": {"method": "r²SCAN", "program": "our DFT code", "energy_above_hull_meV_per_atom": 0, "magnetic_order_without_4f_moments": "none"}, "notes_on_the_results": {"notes": ["In r²SCAN the crystal has no gap, so any laser would be in resonance.", "A separate calculation of its harmonic spectrum, by frozen waves, found no imaginary mode at its own wavevectors."]}, "run_times": {"this_property": ["Our DFT code, r²SCAN DFPT Γ-point phonons with their ground state (11 atoms, 480 k-points): 25 min on 16 vCPUs (Intel Xeon)."]}}